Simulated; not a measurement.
{"formula": "Nb2CoRh5", "space_group": "Amm2", "property": "electric field gradients and quadrupole couplings", "method": {"name": "r²SCAN", "program": "dft", "known_error": "In our tests on 74 crystals, none a known magnet or with a U, 83 quadrupole couplings lay typically 10% from the measured ones, but small ones can be far off, and in four salts with nearly degenerate d orbitals Fe's Mössbauer splittings were mostly 1.6 to 3 times too large."}, "notes": ["The gradients are for atoms at rest. Vzz is the tensor's principal value of largest size. A coupling is the size of eQVzz/h, for the isotope's tabulated quadrupole moment Q (Stone, IAEA, INDC(NDS)-0833, 2021). A site's number counts its element's sites in the structure's order.", "The gradients are those of the magnetic state, whose order, uneven filling of the orbitals or slight distortion can give a site a gradient or an asymmetry that the structure's symmetry forbids. Where it makes a site's atoms differ, the largest is given. An NQR line leaves out the hyperfine field of that order, which would split it.", "The remaining notes are on the crystal's structure and ground state.", "r²SCAN puts the magnetic metals Cr, Fe and Co too low in energy beside many of their compounds, so one that has been made can seem unstable, most of all where that element is among its competing phases.", "r²SCAN can give a metal moments that are too large, or that the real one lacks, and can choose the wrong order."], "caution": "Some of these results are doubtful; see the notes after them.", "values": {"sites": {"Nb1": {"Vzz_1e21_V_per_m2": -3.19, "asymmetry": 0.33, "Vzz_axis": "along a", "isotope": "93Nb", "quadrupole_coupling_size_MHz": 24.7, "highest_NQR_line_MHz": 4.07}, "Nb2": {"Vzz_1e21_V_per_m2": 1.69, "asymmetry": 0.71, "Vzz_axis": "along c", "isotope": "93Nb", "quadrupole_coupling_size_MHz": 13.0, "highest_NQR_line_MHz": 2.08}, "Co": {"Vzz_1e21_V_per_m2": -2.5, "asymmetry": 0.39, "isotope": "59Co", "quadrupole_coupling_size_MHz": 25.4, "highest_NQR_line_MHz": 5.35}, "Rh1": {"Vzz_1e21_V_per_m2": 4.68, "asymmetry": 0.59}, "Rh2": {"Vzz_1e21_V_per_m2": 4.44, "asymmetry": 0.8}, "Rh3": {"Vzz_1e21_V_per_m2": 4.73, "asymmetry": 0.5}}}, "structure": {"cell": {"a": 4.383, "b": 5.485, "c": 9.442}, "sites": [["Nb", "2a", 0, 0, 0], ["Nb", "2b", 0.5, 0, 0.3327], ["Co", "2a", 0, 0, 0.5007], ["Rh", "2b", 0.5, 0, 0.8279], ["Rh", "4d", 0, 0.245, 0.7492], ["Rh", "4e", 0.5, 0.2431, 0.5793]], "relaxed_in": "r²SCAN", "starting_structure": "a calculated one from the Open Quantum Materials Database"}, "ground_state": {"method": "r²SCAN", "program": "dft", "energy_above_hull_meV_per_atom": 11, "magnetic_order": "antiferromagnetic"}, "notes_on_the_results": {"notes": ["At Nb1, a coarser mesh of k-points changes the gradient by 5%.", "By Löwdin's projections, Nb1's d orbitals hold 4.19 electrons, and dxy + dx²−y² − (dxz + dyz)/2 − dz² is −0.04, with z along the axis of Vzz; Nb2's d orbitals hold 4.20 electrons, and dxy + dx²−y² − (dxz + dyz)/2 − dz² is +0.03, with z along the axis of Vzz. These counts move charge from anions to cations, so they compare only between sites with like neighbours, and to about 0.03 electron. A positive imbalance makes Vzz more positive, but uneven p orbitals, which aren't counted, often outweigh it.", "At Co, Rh1, Rh2 and Rh3, a coarser mesh of k-points may change the gradient by up to a quarter, or by 0.04 × 10²¹ V/m² where it is small."]}, "run_times": {"this_property": ["r²SCAN single point with electric field gradients, 2 runs (16 atoms, spin-polarised): 76 s (392 k-points) and 1.7 min (800 k-points) on 16 vCPUs (AMD EPYC).", "r²SCAN single point (16 atoms, 392 k-points, spin-polarised): 96 s on 16 vCPUs (AMD EPYC).", "Together these used 73 vCPU-minutes."]}}